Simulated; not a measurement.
{"formula": "Co2SiO4", "space_group": "Pnma", "property": "magnetic ordering temperature, exchange couplings and magnons", "method": {"name": "r²SCAN+U (U = 2.3 eV on Co) fit to collinear orders' energies, with a classical Monte Carlo", "program": "The DFT code and UppASD 6.0.2", "known_error": "On oxides and fluorides with a U it was mostly too low, and came within a quarter of the measured ordering temperature for 7 of 9 in our first test but only 1 of 11 in a second, where it gave 0.1 to 2 times the measured one, and it was far too high for a ferromagnetic iodide."}, "notes": ["The couplings are from the energies of collinear orders, with the relaxed crystal held. 25 runs were made, in cells of up to 56 atoms. The k-meshes have 16 to 36 points.", "The magnons are from linear spin-wave theory without anisotropy.", "The Curie–Weiss temperature is much rougher than an ordering temperature, and can have the wrong sign where couplings compete.", "A coupling's neighbours are the number of such pairs that an atom of its first site has, on average.", "With the same couplings, quantum spins S would have mean-field and Curie–Weiss temperatures (S + 1)/S times as large as these classical ones.", "With a U the couplings and magnons may still be too strong. Classical spins order too low, which can hide that in the temperature.", "An element's sites are numbered as they come in the structure.", "The remaining notes are on the crystal's structure and ground state.", "In our tests on oxides, the gap in r²SCAN with a U missed measured ones by 0.5 eV on average, and was about as often too wide as too narrow.", "r²SCAN+U can choose the wrong magnetic order, or give one to a crystal that really has none."], "caution": "Some of these results are doubtful; see the notes after them.", "structure": {"cell": {"a": 10.265, "b": 6.027, "c": 4.799}, "sites": [["Co", "4a", 0, 0, 0], ["Co", "4c", 0.2207, 0.25, 0.4899], ["Si", "4c", 0.4039, 0.25, 0.9274], ["O", "4c", 0.0507, 0.25, 0.716], ["O", "4c", 0.408, 0.25, 0.2652], ["O", "8d", 0.165, 0.5343, 0.2806]], "relaxed_in": "r²SCAN+U (U = 2.3 eV on Co)", "starting_structure": "a measured one from the Crystallography Open Database"}, "values": {"neel_temperature_K": 34, "mean_field_temperature_K": 53, "curie_weiss_temperature_K": -34, "model_keeps_the_order": true, "magnon_bandwidth_meV": 14, "fastest_magnon_speed_km_per_s": 2.2, "slowest_magnon_speed_km_per_s": 0.99, "mean_spins_with_what_they_induce_μB": {"Co1": 3.0, "Co2": 3.0}, "chief_couplings": [{"pair": "Co1–Co1", "distance_Å": 3.01, "neighbours": 2, "spins": "parallel", "J_meV": 3.56}, {"pair": "Co1–Co2", "distance_Å": 3.24, "neighbours": 2, "spins": "parallel", "J_meV": 0.53}, {"pair": "Co1–Co2", "distance_Å": 3.6, "neighbours": 2, "spins": "opposed", "J_meV": -1.75}, {"pair": "Co1–Co2", "distance_Å": 3.66, "neighbours": 2, "spins": "opposed", "J_meV": -1.82}, {"pair": "Co1–Co2", "distance_Å": 5.35, "neighbours": 2, "spins": "parallel", "J_meV": -0.52}, {"pair": "Co2–Co2", "distance_Å": 3.9, "neighbours": 4, "spins": "opposed", "J_meV": -2.01}, {"pair": "Co2–Co2", "distance_Å": 5.44, "neighbours": 2, "spins": "parallel", "J_meV": -1.22}]}, "measured": ["Measured: Curie-Weiss temperature -65 K (orthorhombic).", "Measured: Néel temperature -224 °C, or 49 K.", "Measured: Néel temperature -224 °C.", "Measured: Néel temperature 49.8 K (olivine, heat capacity)."], "ground_state": {"method": "r²SCAN+U", "program": "dft", "energy_above_hull_meV_per_atom": 0, "magnetic_order": "antiferromagnetic"}, "notes_on_the_results": {"notes": ["They are fitted to E = −Σ J e·e over pairs of unit vectors, so a positive J favours parallel spins. There are 16 couplings, out to 5.7 Å, which take in those of longer bonds. Of the couplings, 9 are too small to tell from none, and taken as none. The fit misses the energies by 0.26 meV per spin, where those energies span 12 meV per spin. With only 7 of the couplings it misses by 0.64, so the others may be standing in for something else, and the results are rough.", "All of one atom's couplings add up to: Co1 +14.3, Co2 +12.8 meV. In such a sum each counts as positive where it favours this order. In the model, parallel spins lie 11 meV per spin above this order, with the structure held.", "In the model this order is stable against every small turn, so no spiral, canting or other order lies lower."]}, "run_times": {"this_property": ["r²SCAN+U single point, 23 runs (spin-polarised): from 9 s (28 atoms, 36 k-points) to 41 s (56 atoms, 16 k-points) on 16 vCPUs (AMD EPYC), summing to 10 min.", "r²SCAN+U single point, 2 runs (28 atoms, 36 k-points, spin-polarised): 30 to 31 s each on 4 vCPUs (AMD EPYC).", "UppASD, classical Heisenberg Monte Carlo temperature scan with the model's ground state and spin waves (8 spins and 48 couplings per cell, supercells of some thousands of spins): 33 s on 16 vCPUs (AMD EPYC).", "Together these used 3.0 vCPU-hours."]}}